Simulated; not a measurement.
{"formula": "MgPdAl2", "space_group": "Pnma", "property": "relaxed structure and formation energy", "method": {"name": "r²SCAN", "program": "dft", "known_error": "On alloys and other crystals with few anions or none in our tests, it missed measured formation enthalpies by 0.05 eV per atom and volumes by 1.5% on average. Its competing phases and elements may have used any of our builds. Put on one zero, their energies agreed within 0.13 meV per atom in nine of ten, but about one magnetic run in fifty ended in another state."}, "notes": ["A learned potential took the relaxation's first steps, and DFT finished it. No distortion of lower symmetry was looked for, except any that an order of spins or orbitals brings, so the crystal may be unstable against one.", "The hull is built from a list of measured and predicted phases of these elements, in the same method. Most of those were relaxed by a learned potential and then loosely by DFT, which in a few left the potential's cell as it was.", "In our tests the cohesive energies of 22 transition metals missed by 0.4 eV per atom on average, and a compound carries its elements' errors in proportion.", "The states at the Fermi level are averaged over about 0.1 eV.", "A label such as Mg1 counts that element's sites, in the structure's order.", "The formation energy is relative to hcp Mg, fcc Pd (ferromagnetic in r²SCAN, unlike the real metal; the moments lower that metal by about 10 meV per Pd atom) and fcc Al.", "Our list of phases has no other structure of this formula, so none was compared."], "structure": {"cell": {"a": 14.617, "b": 7.452, "c": 5.027}, "sites": [["Mg", "4c", 0.1094, 0.25, 0.2398], ["Mg", "4c", 0.3618, 0.25, 0.9459], ["Pd", "4c", 0.1864, 0.25, 0.7254], ["Pd", "4c", 0.431, 0.25, 0.454], ["Al", "8d", 0.0366, 0.0582, 0.746], ["Al", "8d", 0.2117, 0.5561, 0.9322]], "relaxed_in": "r²SCAN", "before_relaxation": {"source": "a calculated one from the Alexandria database", "space_group": "Pnma", "cell": {"a": 14.684, "b": 7.526, "c": 5.046}, "sites": [["Mg", "4c", 0.11, 0.25, 0.2425], ["Mg", "4c", 0.3611, 0.25, 0.9474], ["Pd", "4c", 0.1854, 0.25, 0.7306], ["Pd", "4c", 0.4313, 0.25, 0.4523], ["Al", "8d", 0.0359, 0.0576, 0.7433], ["Al", "8d", 0.212, 0.5555, 0.9373]]}}, "values": {"formation_energy_eV_per_atom": -0.548, "energy_above_hull_meV_per_atom": 0, "cohesive_energy_eV_per_atom": 3.8, "band_gap_eV": 0.0, "states_at_fermi_level_per_eV_per_atom": 0.19, "unenhanced_sommerfeld_coefficient_mJ_per_K2_per_mol_of_atoms": 0.46, "density_g_per_cm3": 4.48, "volume_Å3_per_atom": 17.11, "magnetic_order": "none", "dimensions_of_bonding": 3, "is_polar": false, "nearest_neighbours_Å": {"Pd–Al": 2.53, "Mg–Pd": 2.67}, "neighbours": {"Mg1": "3 Pd (1 at 2.69, 1 at 2.78 and 1 at 2.82 Å) and 10 Al (2 at 3.06, 2 at 3.11 and 6 at 3.14 Å)", "Mg2": "3 Pd (1 at 2.67, 1 at 2.75 and 1 at 2.79 Å) and 10 Al at 3.04 to 3.17 Å", "Pd1": "6 Al (2 at 2.53, 2 at 2.55 and 2 at 2.62 Å) and 3 Mg (1 at 2.69, 1 at 2.79 and 1 at 2.82 Å)", "Pd2": "6 Al (2 at 2.54, 2 at 2.57 and 2 at 2.59 Å) and 3 Mg (1 at 2.67, 1 at 2.75 and 1 at 2.78 Å)", "Al1": "3 Pd (1 at 2.57, 1 at 2.59 and 1 at 2.62 Å), 4 Al (1 at 2.83, 2 at 2.86 and 1 at 2.90 Å) and 5 Mg at 3.06 to 3.14 Å", "Al2": "3 Pd (1 at 2.53, 1 at 2.54 and 1 at 2.55 Å), 4 Al (1 at 2.86, 2 at 2.88 and 1 at 2.89 Å) and 5 Mg at 3.04 to 3.17 Å [distorted anticuboctahedron]"}, "shortest_distances_of_other_pairs_Å": {"Pd–Pd": 3.83, "Mg–Mg": 3.89}, "lowest_mixture_of_other_formulas": [{"formula": "Mg2PdAl3", "space_group": "P6_3/mmc", "share_of_atoms": 0.5, "formation_energy_eV_per_atom": -0.408, "structure_is_from": "Alexandria"}, {"formula": "Mg2Pd2Al3", "space_group": "C2/m", "share_of_atoms": 0.292, "formation_energy_eV_per_atom": -0.603, "structure_is_from": "OQMD"}, {"formula": "Pd2Al3", "space_group": "P-3m1", "share_of_atoms": 0.208, "formation_energy_eV_per_atom": -0.804, "structure_is_from": "the Materials Project"}], "energy_above_that_mixture_meV_per_atom": -1}, "notes_on_the_results": {"notes": ["The relaxed crystal is itself among the listed phases, one from Alexandria.", "No moments survive from a start with parallel spins."]}, "run_times": {"relaxation_and_ground_state": ["The learned potential PET-MAD, first guess at the structure, which DFT may not use (32 atoms): 16 s on 4 vCPUs (AMD EPYC).", "r²SCAN single point, 4 runs (32 atoms): from 10 s (64 k-points, light settings) to 18 s (180 k-points) on 16 vCPUs (AMD EPYC), summing to 56 s.", "r²SCAN relaxation, 2 runs (32 atoms): 24 s (180 k-points, 3 steps) and 38 s (72 k-points, 5 steps) on 16 vCPUs.", "r²SCAN single point with band energies (32 atoms, 80 k-points, bands at 118 k-points): 70 s on 16 vCPUs (Intel Xeon).", "Together these used 51 vCPU-minutes."]}}